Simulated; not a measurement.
{"formula": "ScAl7N8", "space_group": "Cm", "property": "a dopant's or impurity's charge states, levels and formation energy", "of": {"defect": "Mn on Al's site", "site": ["Al", "2a", 0.5068, 0, 0.0055]}, "series": ["Guests on Al's site in ScAl7N8 (Cm)", "Mn on Al's site in different crystals"], "results": {"r²SCAN": {"method": {"name": "r²SCAN supercell at one k-point, searched from several starting structures in PBEsol, corrected for its size, and set against HSE06's band edges, with the energies of the states that are stable or nearly so from a larger supercell of 128 atoms", "program": "VASP 6.6.1 for the supercells and the alignment of the band edges, and our DFT code for the host's permittivities, gap in HSE06 and competing phases, with our own scripts for the search, the relaxations and the size correction", "known_error": "As it's run here, against 45 measured levels of 3d metals on a site (19 in Si or Ge), this method was 0.21 eV off on average, or 17% of the gap (101% at worst), and mostly too high, where guessing mid-gap is 24% off. Any that it didn't find in the gap (8) count as at its edge. That missed our pass mark, since it often mistook the change from one guest to another. As it's run here, 30 levels of 3d metals were 0.19 eV from measured ones on average, or 22% of their mean depth, and mostly too high. Any that it didn't find in the gap (1) count as at its edge. The tests of the method as it's run here weren't blind: the calculation, and our rules for which values count, were refined after results on those cases had been seen, though nothing was fitted to them. With earlier builds and no larger supercell, a blind test passed our mark on 28 levels of Ti to Cu, nearly all in tetrahedral semiconductors, whose depths were 0.18 eV from measured ones on average (21% of the mean depth), though both in gaps of over 3.5 eV were 0.8 eV too high. Formation energies were checked only for 8 interstitial 3d metals in Si, and were 0.43 eV (16%) from measured ones on average, and mostly too low.", "formation_energies": "They are VASP's, all lowered by 0.05 eV, which is our DFT code's difference from it on single points at a charge of −1, each with its own elements. That is because VASP's PAW files here are lighter. At a charge of +2 the shifted energy still lies about 0.10 eV above our DFT code's."}, "values": {"host_band_gap_in_HSE06_eV": 5.35, "stable_charges": [2, 1, 0, -1], "further_charges_may_be_stable": true, "transition_levels": [{"charges": "+2/+1", "above_valence_band_eV": 1.19, "below_conduction_band_eV": 4.16}, {"charges": "+1/0", "above_valence_band_eV": 1.95, "below_conduction_band_eV": 3.4}, {"charges": "0/-1", "above_valence_band_eV": 2.5, "below_conduction_band_eV": 2.85}], "formation_energy_with_fermi_level_at_valence_band_top_eV": {"+3": -1.76, "+2": -1.92, "+1": -0.73, "0": 1.21, "-1": 3.71, "-2": 9.28}, "formation_energy_with_fermi_level_in_mid_gap_eV": 1.03, "growth_for_these_energies": {"favours_the_defect": "most", "chemical_potentials_from_elements_at_0_K_eV": {"Mn": -0.43, "Al": -2.23}, "in_equilibrium_with": ["the phases into which the crystal would decompose, in its place", "N₂ gas at 1000 K and 1 bar", "solid Mn₃N₂ from the Materials Project", "solid AlN from the Materials Project"]}, "unpaired_electrons": {"+2": 2, "+1": 3, "0": 4, "-1": 5}, "capture_of_a_carrier": {"charge_before": 0, "captures": "electron", "zero_phonon_line_eV": 2.85, "relaxation_energy_eV": 0.86, "mean_phonon_energy_meV": 70, "huang_rhys_factor": 12.3, "classical_barrier_to_nonradiative_capture_eV": 1.16, "emission_peak_if_radiative_eV": 1.99, "emission_width_at_300_K_eV": 0.62}}, "bader_charges": {"method": "Bader's partition of r²SCAN's density in our DFT code, on VASP's structures and spins, in units of e. They are usually much smaller than formal charges.", "by_the_cell's_charge": {"+2": {"guest": 1.69, "atom_that_it_replaces": 2.5, "nearest_neighbours": [{"element": "N", "count": 4, "mean_charge": -1.88, "in_the_perfect_crystal": -2.42}]}, "+1": {"guest": 1.62, "atom_that_it_replaces": 2.5, "nearest_neighbours": [{"element": "N", "count": 4, "mean_charge": -2.04, "in_the_perfect_crystal": -2.42}]}, "0": {"guest": 1.5, "atom_that_it_replaces": 2.5, "nearest_neighbours": [{"element": "N", "count": 4, "mean_charge": -2.17, "in_the_perfect_crystal": -2.42}]}, "−1": {"guest": 1.27, "atom_that_it_replaces": 2.5, "nearest_neighbours": [{"element": "N", "count": 4, "mean_charge": -2.28, "in_the_perfect_crystal": -2.42}]}}}, "second_code": {"method": "Our DFT code repeated the stable states in r²SCAN as single points on VASP's structures and spins, with its own PAW files and its own energies of the elements. It then searched each for a lower electronic state, with the spin free and the atoms held. The structures, the band edges, any change in a larger supercell and any hydrogen-like estimate are taken from the first calculation, so those aren't checked.", "levels_above_valence_band": {"(+2/+1)": {"VASP_eV": 1.19, "dft_eV": 1.24, "difference_as_percent_of_the_gap": 0.9}, "(+1/0)": {"VASP_eV": 1.95, "dft_eV": 1.97, "difference_as_percent_of_the_gap": 0.5}, "(0/−1)": {"VASP_eV": 2.5, "dft_eV": 2.52, "difference_as_percent_of_the_gap": 0.5}}, "formation_energy_from_the_elements_in_mid_gap": {"VASP_eV": 2.88, "dft_eV": 2.83, "difference_as_percent": -1.7}, "search_by_charge": {"+2": "It found no state more than 0.05 eV lower.", "+1": "It found no state more than 0.05 eV lower.", "0": "It found no state more than 0.05 eV lower.", "−1": "It found no state more than 0.05 eV lower."}}}, "HSE06": {"method": {"name": "HSE06 supercell at one k-point, with the atoms relaxed from where r²SCAN left them after a search in PBEsol, and also from where the other hybrid did, and corrected for its size, with r²SCAN's changes of energy in a larger supercell of 128 atoms", "program": "Our DFT code, after the semilocal runs in VASP 6.6.1, with our own scripts for the search, the relaxations and the size correction", "known_error": "As it's run here, against 45 measured levels of 3d metals on a site (19 in Si or Ge), this method was 0.18 eV off on average, or 16% of the gap (101% at worst), where guessing mid-gap is 24% off. Any that it didn't find in the gap (7) count as at its edge. That missed our pass mark, since it often mistook the change from one guest to another. As it's run here, 30 levels of 3d metals were 0.18 eV from measured ones on average, or 21% of their mean depth. Any that it didn't find in the gap (5) count as at its edge. The tests of the method as it's run here weren't blind: the calculation, and our rules for which values count, were refined after results on those cases had been seen, though nothing was fitted to them."}, "values": {"host_band_gap_eV": 5.35, "stable_charges": [2, 1, 0, -1], "transition_levels": [{"charges": "+2/+1", "above_valence_band_eV": 0.72, "below_conduction_band_eV": 4.63}, {"charges": "+1/0", "above_valence_band_eV": 1.48, "below_conduction_band_eV": 3.86}, {"charges": "0/-1", "above_valence_band_eV": 2.1, "below_conduction_band_eV": 3.25}], "capture_of_a_carrier": {"charge_before": 0, "captures": "electron", "zero_phonon_line_eV": 3.25, "relaxation_energy_eV": 0.96, "mean_phonon_energy_meV": 73, "huang_rhys_factor": 13.2, "classical_barrier_to_nonradiative_capture_eV": 1.37, "emission_peak_if_radiative_eV": 2.29, "emission_width_at_300_K_eV": 0.66}}}, "DD-RSH-CAM": {"method": {"name": "DD-RSH-CAM supercell at one k-point, with the atoms relaxed from where r²SCAN left them after a search in PBEsol, and corrected for its size, with r²SCAN's changes of energy in a larger supercell of 128 atoms", "program": "Our DFT code, after the semilocal runs in VASP 6.6.1, with our own scripts for the search, the relaxations and the size correction", "known_error": "As it's run here, against 42 measured levels of 3d metals on a site (19 in Si or Ge), this method was 0.23 eV off on average, or 19% of the gap (89% at worst), where guessing mid-gap is 24% off. Any that it didn't find in the gap (7) count as at its edge. That missed our pass mark, since it often mistook the change from one guest to another. It gave no value for 3 more. As it's run here, 27 levels of 3d metals were 0.44 eV from measured ones on average, or 51% of their mean depth. We count that as a miss. Any that it didn't find in the gap (7) count as at its edge. It gave no value for 3 more, which may be the harder ones. The tests of the method as it's run here weren't blind: the calculation, and our rules for which values count, were refined after results on those cases had been seen, though nothing was fitted to them."}, "values": {"host_band_gap_eV": 6.0, "stable_charges": [2, 1, 0, -1], "further_charges_may_be_stable": true, "transition_levels": [{"charges": "+2/+1", "above_valence_band_eV": 0.52, "below_conduction_band_eV": 5.48}, {"charges": "+1/0", "above_valence_band_eV": 1.43, "below_conduction_band_eV": 4.57}, {"charges": "0/-1", "above_valence_band_eV": 2.11, "below_conduction_band_eV": 3.89}], "capture_of_a_carrier": {"charge_before": 0, "captures": "electron", "zero_phonon_line_eV": 3.89, "relaxation_energy_eV": 1.01, "mean_phonon_energy_meV": 74, "huang_rhys_factor": 13.6, "classical_barrier_to_nonradiative_capture_eV": 2.06, "emission_peak_if_radiative_eV": 2.88, "emission_width_at_300_K_eV": 0.68}}}}, "agreement": "The functionals r²SCAN, HSE06 and DD-RSH-CAM agree that this defect can turn positive (a donor level) or negative (an acceptor level), and that it is stable at a charge of +2, +1, 0 and −1. A level counts here however deep it is, and needn't dope the crystal. Further charges may be stable in r²SCAN and DD-RSH-CAM. Of the levels that can be compared, (+2/+1) differs most: r²SCAN, HSE06 and DD-RSH-CAM put it 22%, 13% and 9% of the way up their gaps, and differ by 13% of the gap. These results aren't independent: the hybrids start from r²SCAN's structures and spins, or from each other's, and try no other charge, and r²SCAN takes HSE06's band edges. At a charge of +4 their spins differ, with a net moment of 0 μB in r²SCAN, 2 μB in HSE06 and 2 μB in DD-RSH-CAM.", "formation_energy_from_the_elements_in_mid_gap": {"about": "The guest comes from its element at 0 K, and any atom that it replaces returns to its own, so no compound limits their chemical potentials. The Fermi level is in the middle of HSE06's gap, and each method has its own lowest charge there. The elements have r²SCAN's structures and magnetic orders in each method, but for weak moments and moves worth under 0.05 eV, and any change that r²SCAN found in a larger supercell is added in each. Unless it's noted otherwise, the r²SCAN and rev-vdW-DF2 values are VASP's, shifted by our DFT code's difference from it on single points in r²SCAN. The HSE06 value comes from the same code and supercells as its levels, with no dispersion forces. The rev-vdW-DF2 value comes from single points in VASP on r²SCAN's structures and spins, at each charge within 0.5 eV of the lowest in r²SCAN. HSE06's and rev-vdW-DF2's formation energies haven't been checked against measurements. The charge in mid-gap is −1 in r²SCAN, −1 in HSE06, 0 in rev-vdW-DF2. HSE06's value rests on elemental Mn, and a hybrid is poorly suited to a magnetic metal.", "r²SCAN": {"program": "VASP, shifted towards our DFT code", "charge": -1, "energy_eV": 2.83}, "HSE06": {"program": "our DFT code", "charge": -1, "energy_eV": 2.19, "by_charge_with_fermi_level_at_valence_band_top_eV": {"+2": 0.56, "+1": 1.28, "0": 2.77, "−1": 4.87}}, "rev-vdW-DF2": {"program": "VASP, shifted towards our DFT code", "charge": 0, "energy_eV": 3.38}, "agreement": {"on_the_sign": "they agree", "spread_eV": 1.19, "spread_as_percent_of_the_mean_size": 42}}, "explaining_quantities": {"about": "These are for the first supercell, and the charges that came out stable, except those whose energy is only an estimate. Each functional relaxes from the last one's structure, and stops once it's predicted to gain under 8 meV more (16 in r²SCAN, after its first step), so distances may be a few hundredths of an Å off its own minimum, or still the last one's. One k-point can split bonds that should be equal, by as much as 6% for a soft centre in a narrow gap, and so a splitting of that size doesn't show a real distortion. A guest's move off its site may be false too. Orbitals are Kohn–Sham ones at the supercell's one k-point, which misses the band edges, and count from that functional's own valence-band top with no correction for the cell's charge, so they aren't transition levels. The nearest atoms needn't all be bonded.", "host_band_edges_on_r²SCAN's_structure_with_the_mean_potentials_aligned": {"r²SCAN": {"valence_band_top_eV": 0.0, "conduction_band_bottom_eV": 4.67}, "HSE06": {"valence_band_top_eV": -0.62, "conduction_band_bottom_eV": 4.72}}, "host_static_permittivity_in_r²SCAN_principal_values": [8.4, 8.5, 10.1], "r²SCAN": {"moments_and_shares": "within VASP's atomic spheres", "nearest_atoms_of_the_replaced_atom_Å": {"N": [1.87, 1.87, 1.93, 1.95]}, "by_charge": {"+2": {"nearest_atoms_Å": {"N": [1.78, 1.78, 1.86, 1.86]}, "guest_off_its_site_Å": 0.02, "largest_move_of_a_host_atom_Å": 0.11, "the_cell's_moment_μB": 2, "moment_on_the_guest_μB": 1.96, "highest_filled_orbital": {"eV": 0.05, "percent_on_the_guest": 28}, "lowest_empty_orbital": {"eV": 1.47, "percent_on_the_guest": 59}}, "+1": {"nearest_atoms_Å": {"N": [1.86, 1.86, 1.93, 1.96]}, "guest_off_its_site_Å": 0.07, "largest_move_of_a_host_atom_Å": 0.09, "the_cell's_moment_μB": 3, "moment_on_the_guest_μB": 2.82, "highest_filled_orbital": {"eV": 0.94, "percent_on_the_guest": 50}, "lowest_empty_orbital": {"eV": 1.78, "percent_on_the_guest": 57}}, "0": {"nearest_atoms_Å": {"N": [1.97, 1.98, 1.99, 2.02]}, "guest_off_its_site_Å": 0.07, "largest_move_of_a_host_atom_Å": 0.15, "the_cell's_moment_μB": 4, "moment_on_the_guest_μB": 3.58, "highest_filled_orbital": {"eV": 1.34, "percent_on_the_guest": 53}, "lowest_empty_orbital": {"eV": 1.88, "percent_on_the_guest": 61}}, "-1": {"nearest_atoms_Å": {"N": [2.04, 2.04, 2.1, 2.15]}, "guest_off_its_site_Å": 0.05, "largest_move_of_a_host_atom_Å": 0.24, "the_cell's_moment_μB": 5, "moment_on_the_guest_μB": 4.26, "highest_filled_orbital": {"eV": 1.55, "percent_on_the_guest": 58}, "lowest_empty_orbital": {"eV": 4.69, "percent_on_the_guest": 61}}}}, "HSE06": {"moments_and_shares": "Hirshfeld's and Voronoi's, in our DFT code", "nearest_atoms_of_the_replaced_atom_Å": {"N": [1.88, 1.88, 1.93, 1.96]}, "by_charge": {"+2": {"nearest_atoms_Å": {"N": [1.76, 1.76, 1.84, 1.85]}, "guest_off_its_site_Å": 0.02, "largest_move_of_a_host_atom_Å": 0.13, "the_cell's_moment_μB": 2, "moment_on_the_guest_μB": 2.05, "highest_filled_orbital": {"eV": -0.12, "percent_on_the_guest": 4}, "lowest_empty_orbital": {"eV": 2.34, "percent_on_the_guest": 44}}, "+1": {"nearest_atoms_Å": {"N": [1.85, 1.85, 1.92, 1.96]}, "guest_off_its_site_Å": 0.07, "largest_move_of_a_host_atom_Å": 0.1, "the_cell's_moment_μB": 3, "moment_on_the_guest_μB": 2.92, "highest_filled_orbital": {"eV": 0.52, "percent_on_the_guest": 26}, "lowest_empty_orbital": {"eV": 2.6, "percent_on_the_guest": 42}}, "0": {"nearest_atoms_Å": {"N": [1.96, 1.98, 1.99, 2.01]}, "guest_off_its_site_Å": 0.06, "largest_move_of_a_host_atom_Å": 0.13, "the_cell's_moment_μB": 4, "moment_on_the_guest_μB": 3.64, "highest_filled_orbital": {"eV": 0.92, "percent_on_the_guest": 30}, "lowest_empty_orbital": {"eV": 2.81, "percent_on_the_guest": 49}}, "-1": {"nearest_atoms_Å": {"N": [2.05, 2.05, 2.1, 2.16]}, "guest_off_its_site_Å": 0.04, "largest_move_of_a_host_atom_Å": 0.24, "the_cell's_moment_μB": 5, "moment_on_the_guest_μB": 4.36, "highest_filled_orbital": {"eV": 1.21, "percent_on_the_guest": 37}, "lowest_empty_orbital": {"eV": 5.78, "percent_on_the_guest": 34}}}}, "DD-RSH-CAM": {"moments_and_shares": "Hirshfeld's and Voronoi's, in our DFT code", "nearest_atoms_of_the_replaced_atom_Å": {"N": [1.87, 1.87, 1.94, 1.96]}, "by_charge": {"+4": {"is_settled": false, "nearest_atoms_Å": {"N": [1.86, 1.86, 1.94, 1.96]}, "guest_off_its_site_Å": 0.03, "largest_move_of_a_host_atom_Å": 0.13, "the_cell's_moment_μB": 2, "moment_on_the_guest_μB": 3.49, "highest_filled_orbital": {"eV": -0.04, "percent_on_the_guest": 0}, "lowest_empty_orbital": {"eV": 2.15, "percent_on_the_guest": 7}}, "+2": {"nearest_atoms_Å": {"N": [1.84, 1.84, 1.95, 1.96]}, "guest_off_its_site_Å": 0.04, "largest_move_of_a_host_atom_Å": 0.08, "the_cell's_moment_μB": 2, "moment_on_the_guest_μB": 3.41, "highest_filled_orbital": {"eV": -0.18, "percent_on_the_guest": 1}, "lowest_empty_orbital": {"eV": 2.23, "percent_on_the_guest": 23}}, "+1": {"nearest_atoms_Å": {"N": [1.89, 1.89, 2.0, 2.02]}, "guest_off_its_site_Å": 0.09, "largest_move_of_a_host_atom_Å": 0.14, "the_cell's_moment_μB": 3, "moment_on_the_guest_μB": 3.68, "highest_filled_orbital": {"eV": 0.14, "percent_on_the_guest": 12}, "lowest_empty_orbital": {"eV": 2.83, "percent_on_the_guest": 27}}, "0": {"nearest_atoms_Å": {"N": [1.98, 2.0, 2.0, 2.03]}, "guest_off_its_site_Å": 0.05, "largest_move_of_a_host_atom_Å": 0.15, "the_cell's_moment_μB": 4, "moment_on_the_guest_μB": 3.91, "highest_filled_orbital": {"eV": 0.5, "percent_on_the_guest": 16}, "lowest_empty_orbital": {"eV": 3.49, "percent_on_the_guest": 44}}, "-1": {"nearest_atoms_Å": {"N": [2.07, 2.07, 2.13, 2.19]}, "guest_off_its_site_Å": 0.03, "largest_move_of_a_host_atom_Å": 0.26, "the_cell's_moment_μB": 5, "moment_on_the_guest_μB": 4.52, "highest_filled_orbital": {"eV": 0.8, "percent_on_the_guest": 23}, "lowest_empty_orbital": {"eV": 6.97, "percent_on_the_guest": 3}}}}}, "structure": {"host": {"relaxed_in": "r²SCAN", "relaxed_by": "our DFT code", "cell": {"a": 10.037, "b": 6.322, "c": 7.426, "beta": 132.42}, "sites": [["Sc", "2a", 0, 0, 0], ["Al", "2a", 0.0914, 0, 0.6677], ["Al", "2a", 0.5068, 0, 0.0055], ["Al", "2a", 0.5827, 0, 0.6645], ["Al", "4b", 0.2545, 0.253, 0.5017], ["Al", "4b", 0.3413, 0.2476, 0.1728], ["N", "2a", 0.2063, 0, 1.0004], ["N", "2a", 0.2828, 0, 0.6684], ["N", "2a", 0.7005, 0, 0.0034], ["N", "2a", 0.7621, 0, 0.6476], ["N", "4b", 0.0329, 0.2643, 0.1804], ["N", "4b", 0.4455, 0.2523, 0.5034]], "starting_structure": "an ordered model of a disordered alloy, made by putting other elements into a structure from the Materials Project or the Crystallography Open Database and relaxing it with the learned potential PET-OMat"}, "defect_in_r²SCAN": {"supercell_vectors_Å": [[-5.012, 6.322, 5.48], [5.012, 6.322, -5.48], [-5.026, 6.322, -5.484]], "the_16_nearest_atoms_from_the_guest_by_charge_Å": {"+2": [["N", -0.57, -1.4, 0.94], ["N", -0.57, 1.4, 0.94], ["N", -0.52, 0.0, -1.78], ["N", 1.86, 0.0, 0.0], ["N", -2.96, 0.0, -0.03], ["Al", -2.5, 0.0, -1.85], ["Al", -2.54, 1.56, 0.91], ["Al", -2.54, -1.56, 0.92], ["Al", 2.47, 0.0, -1.92], ["Al", 2.53, -1.64, 0.94], ["Al", 2.53, 1.64, 0.94], ["Sc", -0.02, 3.18, -0.03], ["Sc", -0.02, -3.18, -0.03], ["Al", 0.05, -1.55, 2.78], ["Al", 0.05, 1.55, 2.78], ["Al", 0.04, 1.65, -2.77]], "+1": [["N", -0.54, -1.44, 1.04], ["N", -0.54, 1.44, 1.04], ["N", 1.93, 0.0, 0.01], ["N", -0.47, 0.0, -1.9], ["N", -2.87, 0.0, -0.01], ["Al", -2.41, 0.0, -1.85], ["Al", -2.46, 1.56, 0.96], ["Al", -2.46, -1.56, 0.96], ["Al", 2.51, 0.0, -1.87], ["Sc", 0.01, -3.15, 0.0], ["Sc", 0.01, 3.15, 0.0], ["Al", 2.57, -1.61, 0.96], ["Al", 2.57, 1.61, 0.96], ["Al", 0.07, 1.63, -2.76], ["Al", 0.07, -1.63, -2.76], ["Al", 0.08, -1.55, 2.81]], "0": [["N", 1.97, 0.0, 0.02], ["N", -0.57, 1.56, 1.08], ["N", -0.57, -1.57, 1.08], ["N", -0.5, -0.01, -1.95], ["N", -2.84, 0.0, 0.01], ["Al", -2.41, -0.01, -1.85], ["Al", -2.44, 1.58, 0.98], ["Al", -2.44, -1.59, 0.98], ["Al", 2.51, 0.0, -1.84], ["Sc", 0.01, 3.15, 0.01], ["Sc", 0.01, -3.16, 0.02], ["Al", 2.56, 1.59, 0.97], ["Al", 2.55, -1.6, 0.97], ["Al", 0.05, 1.62, -2.75], ["Al", 0.05, -1.63, -2.75], ["Al", 0.06, 1.57, 2.81]], "-1": [["N", -0.72, -1.58, 1.07], ["N", -0.72, 1.58, 1.07], ["N", -0.65, 0.0, -2.0], ["N", 2.15, 0.0, 0.01], ["N", -3.06, 0.0, -0.01], ["Al", 2.46, 0.0, -1.86], ["Al", -2.53, 0.0, -1.84], ["Al", 2.52, -1.6, 0.95], ["Al", 2.52, 1.6, 0.95], ["Sc", -0.08, -3.13, 0.0], ["Sc", -0.08, 3.13, 0.0], ["Al", -2.56, 1.56, 0.95], ["Al", -2.56, -1.56, 0.95], ["Al", -0.04, -1.57, 2.77], ["Al", -0.04, 1.57, 2.77], ["Al", -0.06, 1.6, -2.76]]}}}, "notes": {"on all the methods": ["Charges from +4 to −4 were calculated, in a supercell of 64 atoms whose images lie 9.8 Å apart. There, at one mean-value k-point, away from Γ, VASP relaxed 217 defect structures with PBEsol, and then, with r²SCAN, the best at each charge that the defect held. A relaxation stops, often at its first step in the second functional, once it is predicted to gain under 4 meV more in the first or 8 meV in the second (16 after its first step), and that gain is counted. One that runs out of steps may have up to 50 meV left. The size correction (after Kumagai and Oba) uses a static permittivity of 8.4 to 10.1 by axis. Of the structures in PBEsol, 24 began from random distortions on the reported site, at charges of +3, +2, +1, 0, −1 and −2. Where PBEsol left other forms near the best there, the lowest few were relaxed in r²SCAN too. Last, three in PBEsol began from the best structure of a nearby charge. That stage found no clearly lower state that is counted. Since the first supercell's size can decide between close structures, one more of them, at a charge of 0, was relaxed in r²SCAN in a larger one too. No clearly lower state came of that. Each of three sites of Al had its own search through the charges. The numbers here are for the site Al2, on which the defect costs least in r²SCAN, to within 0.05 eV, at a charge of 0. Of the five sites that Al has, only three were calculated.", "The levels on the other sites are only for information, and are from r²SCAN's energies in the first supercell, counted from HSE06's valence-band top. On Al4 it costs 0.30 eV more in mid-gap, and has (+2/+1) at 1.33 eV; (+1/0) at 2.05 eV; (0/−1) at 2.67 eV. On Al1 it costs 0.13 eV more in mid-gap, and has (+2/+1) at 1.18 eV; (+1/0) at 1.80 eV; (0/−1) at 2.57 eV.", "Only the nearest neighbours are listed, so longer bonds may be left out.", "An element's sites are numbered in the order in which the structure lists them.", "Every value leaves out spin–orbit coupling, which in r²SCAN hardly changes the host's gap.", "The host was relaxed with its symmetry kept. On a coarser k-mesh that both codes took, VASP's gap with the supercell's PAW files differs from our DFT code's in HSE06 by −0.011 eV (−0.2%), and in DD-RSH-CAM by −0.051 eV (−0.8%). The conduction-band bottom is set by our DFT code's gap, so depths below it from VASP's cells would change by as much against VASP's own.", "DD-RSH-CAM's share of exact exchange comes from the electronic permittivity in r²SCAN, and wasn't made self-consistent. Fitted to the screening in the random-phase approximation on r²SCAN's bands, its inverse range is 1.42 Å⁻¹.", "The search can still miss a lower structure. In 91 settled defects of a random sample, twelve further random starting structures at each charge that they held lowered the least energy at some Fermi level by over 0.1 eV in 11, in r²SCAN's first supercell. The median of those falls was 0.4 eV (17% of the gap), and the largest 1.9 eV. Counting unstable charges too, 27 of 424 states fell by over 0.1 eV. This record's values include no such further random structures.", "To scale any error here, 0.1 eV is 1.9% of this crystal's gap in HSE06. The tests and other runs of ours that the methods' notes cite mostly used earlier builds of the programs."], "on r²SCAN": ["Aligned by the mean electrostatic potential, HSE06's valence-band top lies 0.62 eV below r²SCAN's, and its conduction-band bottom 0.05 eV above r²SCAN's, whose gap is 4.67 eV with the supercell's settings. Unless it is said below, a deep level stays put while those edges move, so its depth changes by that edge's shift.", "With r²SCAN, VASP also relaxed the states that are stable or nearly so in a larger supercell, of 128 atoms whose images lie 11.9 Å apart, and corrected them likewise. That changed their energies by −0.05 eV at +3, −0.06 eV at +2, −0.04 eV at +1, −0.03 eV at 0, +0.04 eV at −1 and +0.16 eV at −2. The results include those changes, while the structures and the relaxation that follows a capture are the first cell's. Any other charge takes the change of the nearest one that was repeated. Counting from the valence-band top, the first cell alone gave (+2/+1) at 1.16 eV; (+1/0) at 1.94 eV; (0/−1) at 2.44 eV.", "At a charge of +2, with two unpaired electrons and 91% of the atoms' spin on one Mn, it has 4 N at 1.78 to 1.86 Å, where Al had 4 N at 1.87 to 1.95 Å. At a charge of +1, with three unpaired electrons and 93% of the atoms' spin on one Mn, it has 4 N at 1.86 to 1.96 Å, where Al had 4 N at 1.87 to 1.95 Å. At a charge of 0, with four unpaired electrons and 92% of the atoms' spin on one Mn, it has 4 N at 1.97 to 2.02 Å, where Al had 4 N at 1.87 to 1.95 Å. At a charge of −1, with five unpaired electrons and 94% of the atoms' spin on one Mn, it has 4 N at 2.04 to 2.15 Å, where Al had 4 N at 1.87 to 1.95 Å.", "These energies put the crystal 84 meV per atom above its competing phases of other formulas, so it is taken as level with them, which narrows the chemical potentials' range or fixes them.", "At a charge of 0 the defect can capture an electron from the conduction-band bottom, which frees 2.85 eV. The atoms then move, by 1.9 amu^½ Å in mass-weighted distance, and give 0.86 eV to phonons, so the emission peaks at 1.99 eV. Of that relaxation, 0.24 eV is the correction for the cell's size, mostly for the ions' polarisation beyond it. The motion and its forces are only those within the cell. By the forces that set off that motion, the phonons' mean energy is 70 meV, and so the Huang–Rhys factor is 12. That makes the band 0.58 eV wide at half its height in the cold, and 0.62 eV at 300 K. The two states' parabolas cross 1.2 eV up, which is the classical barrier to capture without light. Any error in HSE06's gap passes into these energies. Stiff modes rule the phonons' mean energy, so the Huang–Rhys factor is a lower bound. This isn't the light of a transition within Mn's own d or f shells, which wasn't calculated. In our tests of an earlier version of this method in GaN, emission peaks were 0.15 to 0.9 eV too low, or 4 to 26% of its gap.", "Where Mn has a partly filled d or f shell, its levels are less sure, since r²SCAN misplaces such a shell. At a charge of +4 a state with two unpaired electrons lay lowest in PBEsol, but had some of its charge in a band. So the one that was kept, with no unpaired electrons, may be an excited state, and that charge more stable than it seems.", "With the Fermi level at the valence-band top, the formation energy is −0.84 eV at a charge of +4, 15.54 eV at −3 and 22.05 eV at −4. By these runs those charges are never stable, and in a larger cell the defect may not keep them.", "N₂ is taken as no richer than at 1000 K and 1 bar, and all else is at 0 K. With the Fermi level less than 0.96 eV above the valence-band top, or less than 1.64 eV below the conduction-band bottom, its energy is below zero, so it would form until it had pushed the Fermi level back. No growth is in equilibrium with so unstable a crystal. ", "The size correction reaches 1.9 eV in the first supercell, so the energy at a charge of +3 is less sure. HSE06 often makes so wide a gap too narrow, by a few tenths of an eV or, in the widest, by over 2 eV, so levels may lie further from one edge or both than is given, and one just inside the true gap may be missed. The edges' error also passes into the formation energies of charged states, and of those with a shallow or localised carrier.", "The chemical potentials rest on energies at 0 K in r²SCAN, by our DFT code, of the elements, the host and any competing phases, each relaxed within its symmetry and searched for lower magnetic states in small cells. Those phases were picked from lists of known and predicted crystals by earlier calculations and learned potentials' estimates, so one may have been missed. Unmeasured cells that seem to be only the host with a little of the guest weren't counted."], "on HSE06": ["Our DFT code then relaxed the perfect cell and twelve of the defect's structures in HSE06, on the same lattice. The perfect cell's atoms moved by up to 0.01 Å, which gained 0.01 eV, and the defect's structures were given the same moves beforehand. The valence-band top and the gap of 5.35 eV are HSE06's by our DFT code for the crystal's own cell, whose atoms were relaxed likewise, but on a k-mesh and with its symmetry kept. That hardly changed the gap.", "At each structure's end our DFT code searched for a lower electronic state, with the net spin free. The atoms were held in that search, so it can miss a state that is lower only once they have moved. For the states that count it found none more than 0.03 eV lower.", "At a charge of +4 the defect was also relaxed from the structure and spin that it has in DD-RSH-CAM, which gave no clearly lower state that it holds tightly. At a charge of +3 the defect was also relaxed from the structure and spin that it has in DD-RSH-CAM, which gave the state that counts, whose gain on relaxing is from there.", "With r²SCAN, VASP also relaxed the states that are stable or nearly so in a larger supercell, of 128 atoms whose images lie 11.9 Å apart, and corrected them likewise. That changed their energies by −0.05 eV at +3, −0.06 eV at +2, −0.04 eV at +1, −0.03 eV at 0, +0.04 eV at −1 and +0.16 eV at −2. HSE06 wasn't run in that cell, and its energies at those charges are given the same changes. Any other charge takes the change of the nearest one that was repeated.", "As the Fermi level rises through the gap, the defect's charge goes from +2 to +1, then 0, then −1. (+2/+1) lies 0.72 eV above the valence-band top and 4.63 eV below the conduction-band bottom. (+1/0) lies 1.48 eV above the valence-band top and 3.86 eV below the conduction-band bottom. (0/−1) lies 2.10 eV above the valence-band top and 3.25 eV below the conduction-band bottom.", "Counting from the valence-band top, the study from r²SCAN's energies, in the same gap, has (+2/+1) at 1.19 eV; (+1/0) at 1.94 eV; (0/−1) at 2.50 eV.", "At a charge of +2, with two unpaired electrons and 89% of the atoms' spin on one Mn, it has 4 N at 1.76 to 1.85 Å, where Al had 4 N at 1.88 to 1.95 Å. At a charge of +1, with three unpaired electrons and 91% of the atoms' spin on one Mn, it has 4 N at 1.85 to 1.96 Å, where Al had 4 N at 1.88 to 1.95 Å. At a charge of 0, with four unpaired electrons and 88% of the atoms' spin on one Mn, it has 4 N at 1.96 to 2.01 Å, where Al had 4 N at 1.88 to 1.95 Å. At a charge of −1, with five unpaired electrons and 87% of the atoms' spin on one Mn, it has 4 N at 2.05 to 2.16 Å, where Al had 4 N at 1.88 to 1.95 Å.", "The defect's own relaxation in HSE06 gained 0.20 eV at +4, 0.41 eV at +3, 0.02 eV at +2, 0.01 eV at +1, 0.00 eV at 0, 0.00 eV at −1, 0.02 eV at −2, 0.03 eV at −3 and 0.02 eV at −4.", "At a charge of 0 the defect can capture an electron from the conduction-band bottom, which frees 3.25 eV. The atoms then move, by 2.0 amu^½ Å in mass-weighted distance, and give 0.96 eV to phonons, so the emission peaks at 2.29 eV. Of that relaxation, 0.25 eV is the correction for the cell's size, mostly for the ions' polarisation beyond it. The motion and its forces are only those within the cell. By the forces that set off that motion, the phonons' mean energy is 73 meV, and so the Huang–Rhys factor is 13. That makes the band 0.62 eV wide at half its height in the cold, and 0.66 eV at 300 K. The two states' parabolas cross 1.4 eV up, which is the classical barrier to capture without light. Any error in HSE06's gap passes into these energies. Stiff modes rule the phonons' mean energy, so the Huang–Rhys factor is a lower bound. This isn't the light of a transition within Mn's own d or f shells, which wasn't calculated. This hybrid's light, as it's calculated here, wasn't checked against measurement.", "Where Mn has a partly filled d or f shell, its levels are less sure, since its starting structures and spins come from semilocal functionals, and a hybrid too can misplace such a shell.", "HSE06 often makes so wide a gap too narrow, by a few tenths of an eV or, in the widest, by over 2 eV, so levels may lie further from one edge or both than is given, and one just inside the true gap may be missed."], "on DD-RSH-CAM": ["Our DFT code then relaxed the perfect cell and eleven of the defect's structures in DD-RSH-CAM, on the same lattice. The perfect cell's atoms moved by up to 0.01 Å, which gained 0.01 eV, and the defect's structures were given the same moves beforehand. The valence-band top and the gap of 6.00 eV are DD-RSH-CAM's by our DFT code for the crystal's own cell, whose atoms were relaxed likewise, but on a k-mesh and with its symmetry kept. That hardly changed the gap. DD-RSH-CAM's share of exact exchange falls from 100% at short range to 22% at long range, which is the inverse of the crystal's electronic permittivity, and is half way between at 0.3 Å.", "At a charge of +4 the last holes include some on the host's atoms, up to 5.9 Å from the guest. Their level of 0.09 eV is hardly deeper, if at all, than that of a hole in the perfect crystal, which we estimate at 0.70 eV. So that charge isn't counted. Whether a charge more positive than +2 is stable isn't known.", "At each structure's end our DFT code searched for a lower electronic state, with the net spin free. The atoms were held in that search, so it can miss a state that is lower only once they have moved. For the states that count it found none more than 0.03 eV lower.", "With r²SCAN, VASP also relaxed the states that are stable or nearly so in a larger supercell, of 128 atoms whose images lie 11.9 Å apart, and corrected them likewise. That changed their energies by −0.05 eV at +3, −0.06 eV at +2, −0.04 eV at +1, −0.03 eV at 0, +0.04 eV at −1 and +0.16 eV at −2. DD-RSH-CAM wasn't run in that cell, and its energies at those charges are given the same changes. Any other charge takes the change of the nearest one that was repeated.", "As the Fermi level rises through the gap, the defect's charge seems to go from +4 to +2, then +1, then 0, then −1. (+4/+2) isn't settled, and came out 0.09 eV above the valence-band top and 5.92 eV below the conduction-band bottom. It takes more than one electron at once (negative U), and there the charge +3 lies 0.20 eV higher. (+2/+1) lies 0.52 eV above the valence-band top and 5.48 eV below the conduction-band bottom. (+1/0) lies 1.43 eV above the valence-band top and 4.57 eV below the conduction-band bottom. (0/−1) lies 2.11 eV above the valence-band top and 3.89 eV below the conduction-band bottom.", "Counting from the valence-band top, the study from r²SCAN's energies, in HSE06's gap of 5.3 eV, has (+2/+1) at 1.19 eV; (+1/0) at 1.94 eV; (0/−1) at 2.50 eV. That puts (+2/+1) 4.16 eV, (+1/0) 3.40 eV and (0/−1) 2.85 eV below HSE06's conduction-band bottom.", "At a charge of +4, with two unpaired electrons and 52% of the atoms' spin on one Mn, it has 4 N at 1.86 to 1.96 Å, where Al had 4 N at 1.87 to 1.96 Å. At a charge of +2, with two unpaired electrons and 70% of the atoms' spin on one Mn, it has 4 N at 1.84 to 1.96 Å, where Al had 4 N at 1.87 to 1.96 Å. At a charge of +1, with three unpaired electrons and 82% of the atoms' spin on one Mn, it has 4 N at 1.89 to 2.02 Å, where Al had 4 N at 1.87 to 1.96 Å. At a charge of 0, with four unpaired electrons and 90% of the atoms' spin on one Mn, it has 4 N at 1.98 to 2.03 Å, where Al had 4 N at 1.87 to 1.96 Å. At a charge of −1, with five unpaired electrons and 90% of the atoms' spin on one Mn, it has 4 N at 2.07 to 2.19 Å, where Al had 4 N at 1.87 to 1.96 Å.", "The defect's own relaxation in DD-RSH-CAM gained 0.96 eV at +4, 0.58 eV at +3, 0.10 eV at +2, 0.06 eV at +1, 0.02 eV at 0, 0.03 eV at −1, 0.06 eV at −2, 0.15 eV at −3 and 0.15 eV at −4.", "At a charge of 0 the defect can capture an electron from the conduction-band bottom, which frees 3.89 eV. The atoms then move, by 2.0 amu^½ Å in mass-weighted distance, and give 1.01 eV to phonons, so the emission peaks at 2.88 eV. Of that relaxation, 0.26 eV is the correction for the cell's size, mostly for the ions' polarisation beyond it. The motion and its forces are only those within the cell. By the forces that set off that motion, the phonons' mean energy is 74 meV, and so the Huang–Rhys factor is 14. That makes the band 0.64 eV wide at half its height in the cold, and 0.68 eV at 300 K. The two states' parabolas cross 2.1 eV up, which is the classical barrier to capture without light. Any error in DD-RSH-CAM's gap passes into these energies. Stiff modes rule the phonons' mean energy, so the Huang–Rhys factor is a lower bound. This isn't the light of a transition within Mn's own d or f shells, which wasn't calculated. This hybrid's light, as it's calculated here, wasn't checked against measurement.", "Where Mn has a partly filled d or f shell, its levels are less sure, since its starting structures and spins come from semilocal functionals, and a hybrid too can misplace such a shell. That near the valence-band top, and at so high a charge, (+4/+2) may not lie in the gap at all, given the error of the correction for the cell's size.", "The search can miss holes that are trapped on separate anions, and the hybrid was given a further start for them only where its notes say so, on one choice of atoms. So a state with several holes may lie lower than any here, by some tenths of an eV or more, which would move or add levels on the valence band's side."]}, "run_times": ["HSE06 single point, with a search for lower states, in our DFT code, 2 runs (64 atoms): 113 to 156 s each on 8 vCPUs (AMD EPYC, Intel Xeon).", "HSE06 relaxation, with a search for lower states, in our DFT code, 13 runs (64 atoms): 65 to 699 s each on 8 vCPUs (AMD EPYC, Intel Xeon).", "HSE06 band edges of the host in our DFT code (16 atoms): 15 s on 16 vCPUs (AMD EPYC).", "HSE06 relaxation of the host's own cell in our DFT code (16 atoms): 73 s on 8 vCPUs (Intel Xeon).", "HSE06 band edges of the host in our DFT code (16 atoms): 43 s on 8 vCPUs (AMD EPYC).", "DD-RSH-CAM single point, with a search for lower states, in our DFT code, 2 runs (64 atoms): 198 to 286 s each on 8 vCPUs (AMD EPYC).", "DD-RSH-CAM relaxation, with a search for lower states, in our DFT code, 12 runs (64 atoms): 95 to 1,161 s each on 8 vCPUs (AMD EPYC, Intel Xeon).", "DD-RSH-CAM band edges of the host in our DFT code (16 atoms): 23 s on 16 vCPUs (AMD EPYC).", "DD-RSH-CAM relaxation of the host's own cell in our DFT code (16 atoms): 127 s on 8 vCPUs (Intel Xeon).", "DD-RSH-CAM band edges of the host in our DFT code (16 atoms): 192 s on 8 vCPUs (Intel Xeon).", "HSE06 single point of a reference in our DFT code, 2 runs (1 to 29 atoms): 12 to 1,140 s each on 8 vCPUs (AMD EPYC).", "r²SCAN single point, with a search for lower states, in our DFT code, 5 runs (64 atoms): 20 to 104 s each on 8 vCPUs (AMD EPYC, Intel Xeon).", "r²SCAN single point of a reference in our DFT code, 2 runs (1 to 29 atoms): 3 to 81 s each on 8 vCPUs (AMD EPYC)."]}